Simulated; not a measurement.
{"formula": "RaHg4F12", "space_group": "Im-3m", "property": "relaxed structure and formation energy", "method": {"name": "r²SCAN", "program": "dft", "known_error": "On oxides and halides in our tests, it missed measured formation enthalpies by 0.07 eV per atom and volumes by 1% on average."}, "notes": ["A learned potential took the relaxation's first steps, and DFT finished it. No distortion of lower symmetry was looked for, except any that an order of spins or orbitals brings, so the crystal may be unstable against one.", "The values with spin–orbit coupling rest on a further run, with no atom moved. All the others leave it out.", "The hull is built from a list of measured and predicted phases of these elements, in the same method. Most of those were relaxed by a learned potential and then loosely by DFT, which in a few left the potential's cell as it was.", "The states at the Fermi level are averaged over about 0.1 eV.", "The formation energy is relative to bcc Ra, solid Hg and F₂ molecules.", "Nearly all the compounds of Ra from which the hull is built are copies of like elements' compounds, so a missing competing phase is likelier than usual.", "Radium has no stable isotope, so this crystal is radioactive."], "caution": "Some of these results are doubtful; see the notes after them.", "structure": {"cell": {"a": 8.806}, "sites": [["Ra", "2a", 0, 0, 0], ["Hg", "8c", 0.25, 0.25, 0.25], ["F", "24h", 0, 0.2319, 0.2319]], "relaxed_in": "r²SCAN", "before_relaxation": {"source": "a guess, made by putting other elements into another crystal's structure, with its cell estimated from like compounds, by learned potentials and a fit to DFT's volumes", "space_group": "Im-3", "cell": {"a": 8.814}, "sites": [["Ra", "2a", 0, 0, 0], ["Hg", "8c", 0.25, 0.25, 0.25], ["F", "24g", 0, 0.2201, 0.2349]]}}, "values": {"formation_energy_eV_per_atom": -1.865, "energy_above_hull_meV_per_atom": 37, "cohesive_energy_eV_per_atom": 2.68, "band_gap_eV": 0.0, "states_at_fermi_level_per_eV_per_atom": 0.28, "unenhanced_sommerfeld_coefficient_mJ_per_K2_per_mol_of_atoms": 0.67, "density_g_per_cm3": 6.11, "volume_Å3_per_atom": 20.08, "magnetic_order": "none", "list_of_orders": [{"order": "parallel spins", "energy_meV_per_magnetic_atom": -3.9}, {"order": "no moments", "energy_meV_per_magnetic_atom": 0}], "formation_energy_with_spin_orbit_eV_per_atom": -1.864, "band_gap_with_spin_orbit_eV": 0.0, "states_at_fermi_level_with_spin_orbit_per_eV_per_atom": 0.29, "dimensions_of_bonding": 3, "is_polar": false, "nearest_neighbours_Å": {"Hg–F": 2.21, "Ra–F": 2.89}, "neighbours": {"Ra": "12 F at 2.89 Å [RaF₁₂ cuboctahedron]", "Hg": "6 F at 2.21 Å [HgF₆ octahedron, angles 81 to 99°]", "F": "2 Hg at 2.21 Å (168° apart) and 1 Ra at 2.89 Å"}, "shortest_distances_of_other_pairs_Å": {"Ra–Hg": 3.81}, "lowest_mixture_of_other_formulas": [{"formula": "HgF2", "space_group": "Fm-3m", "share_of_atoms": 0.529, "formation_energy_eV_per_atom": -1.614, "structure_is_from": "the Materials Project"}, {"formula": "RaHgF6", "space_group": "R-3m", "share_of_atoms": 0.471, "formation_energy_eV_per_atom": -2.227, "structure_is_by_analogy": true}], "energy_above_that_mixture_meV_per_atom": 37}, "notes_on_the_results": {"notes": ["The crystal's relaxation began in space group Im-3 with 17 atoms in the primitive cell, and ended within 0.03 Å of the higher symmetry of space group Im-3m.", "Through its 12 F, Ra shares faces with 8 Hg. Through its 6 F, Hg shares faces with 2 Ra, and corners with 6 Hg (Hg–F–Hg 168°).", "Another structure of this formula, one built by analogy with a form of BaHg₄F₁₂, in space group Im-3, lies 1 meV per atom above the crystal, which counts as a tie, and has nearly the same volume.", "This is the lowest state found from six collinear starts. The list's distances and energies, per Hg, are from rougher runs with fewer k-points, on the structure relaxed from parallel spins. With the two compared states relaxed and with the full k-points, the lowest of them loses its moments.", "Its Fermi level lies about 0.4 eV below a gap of about 1.7 eV, with 2 holes between them for every 17 atoms.", "By the formula's charges, there are holes on its Hg or its anions, which r²SCAN may spread too far. So the real crystal may have moments or a gap, as most other salts with such holes do in our calculations."]}, "run_times": {"relaxation_and_ground_state": ["The learned potential PET-MAD, first guess at the structure, which DFT may not use (17 atoms): 17 s on 4 vCPUs (Intel Xeon).", "r²SCAN single point, 5 runs (17 atoms): from 13 s (4×4×4 k-mesh, light settings) to 40 s (4×4×4 k-mesh, spin-polarised, light settings) on 4 vCPUs, summing to 2.4 min.", "r²SCAN single point, 3 runs (spin-polarised, light settings): from 21 s (17 atoms, 4×4×4 k-mesh) to 46 s (34 atoms, 32 k-points) on 16 vCPUs, summing to 91 s.", "r²SCAN relaxation, 5 runs (17 atoms): from 34 s (9×9×9 k-mesh, 2 steps) to 2.9 min (5×5×5 k-mesh, spin-polarised, 11 steps) on 16 vCPUs (Intel Xeon), summing to 7.3 min.", "r²SCAN single point with band energies (17 atoms, 5×5×5 k-mesh, bands at 59 k-points): 19 s on 16 vCPUs (Intel Xeon).", "r²SCAN single point with density of states (17 atoms, 4×4×4 k-mesh, 8×8×8 k-mesh for the density of states): 12 s on 16 vCPUs (Intel Xeon).", "r²SCAN+SOC single point with density of states (17 atoms, 4×4×4 k-mesh, 8×8×8 k-mesh for the density of states): 1.8 min on 16 vCPUs (Intel Xeon).", "Together these used 3.1 vCPU-hours."]}}